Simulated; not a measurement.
{"formula": "YCr0.75P0.25O4", "space_group": "I4_122", "property": "random alloy", "of": {"alloy": "YCr1-xPxO4", "x": 0.25}, "method": {"name": "r²SCAN+U (U = 1 eV on Cr) on a special quasirandom cell of 96 atoms, at 0 K and without the entropy of mixing; the gap is HSE06's without spin–orbit coupling, from that cell's highest filled level to its lowest empty one", "program": "The DFT code, and icet 4.0 for the arrangement", "known_error": "In our tests on 44 magnetic insulators of 3d metals, HSE06 missed the measured gap, mostly an edge of absorption, by 0.7 eV on average, and was usually too wide."}, "notes": ["The gap is that of one small arrangement, whose outermost levels may lie on a few atoms, so it can differ in a larger cell.", "In our tests two codes' mixing energies differed by up to 1.3 meV per atom, which here would be 0.04 eV in the interaction parameter.", "HSE06 can hold up the moments of an open d shell, and open a false gap in a compound that is really a metal, or make a real gap far too wide.", "r²SCAN+U can choose the wrong magnetic order for an end member, or give one to a crystal that really has none.", "The cell holds only 4 P atoms, so it is a rough stand-in for a random alloy.", "The distances are means over each shared site's 4 nearest atoms."], "values": {"band_gap_eV": 2.1, "mixing_energy_meV_per_atom": 3.3, "interaction_parameter_eV_per_shared_site": 0.107, "formation_energy_eV_per_atom": -2.94, "net_spin_moment_μB_per_atom": 0.12, "mean_sizes_of_spin_moments_in_atomic_spheres_μB": {"Cr": 0.79}, "density_g_per_cm3": 4.29, "volume_Å3_per_atom": 12.87, "volume_above_vegards_law_percent": 0.1, "mean_nearest_neighbour_distances_Å": {"Cr–O": 1.69, "P–O": 1.55}}, "structure": {"cell": {"a": 7.064, "c": 6.19}, "sites": [["Y", "4a", 0, 0, 0], [{"Cr": 0.75, "P": 0.25}, "4b", 0, 0, 0.5], ["O", "16g", 0.0039, 0.6807, 0.9203]], "relaxed_in": "r²SCAN+U", "starting_structure": "one between the relaxed YCrO4 and YPO4, both begun in the structure of YCrO4, which is a measured one from the Crystallography Open Database"}, "ground_state": {"method": "r²SCAN+U", "program": "dft", "energy_above_hull_meV_per_atom": 3}, "notes_on_the_results": {"notes": ["The cell's spins were started in the ferromagnetic order that was found for YCrO4, with its ions' orbitals filled as in the end members. No other start was tried, so a lower state may exist, and a real alloy's spins may be disordered. The mixing energy is taken from each end member's own lowest state, which for YPO4 has no moments.", "The structure is the supercell's average, in YCrO4's symmetry, and the atoms lie up to 0.14 Å from its sites. A learned potential took the relaxation's first steps, and DFT finished it.", "The formation energy is relative to hcp Y (ferromagnetic in r²SCAN, unlike the real metal; the moments lower that metal by about 40 meV per Y atom), Cr's fitted energy, black P (measured enthalpies usually start from red P or else from white P, which lies higher) and O₂'s fitted energy."]}, "run_times": {"this_property": ["r²SCAN+U single point, 16 runs: from 6 s (12 atoms, 32 k-points, spin-polarised, light settings) to 47 s (12 atoms, 256 k-points, spin-polarised) on 4 vCPUs, summing to 4.9 min.", "r²SCAN+U single point, 7 runs (spin-polarised, light settings): from 20 s (24 atoms, 64 k-points) to 39 s (48 atoms, 32 k-points) on 16 vCPUs (AMD EPYC), summing to 3.4 min.", "r²SCAN+U search for the lowest filling of the orbitals, 3 runs (12 atoms, 3×3×3 k-mesh, spin-polarised, light settings): 6 s to 2.7 min each on 4 vCPUs, summing to 3.6 min.", "r²SCAN+U relaxation, 4 runs (12 atoms, spin-polarised): from 14 s (5×5×5 k-mesh, 2 steps) to 50 s (5×5×5 k-mesh, 4 steps) on 4 vCPUs, summing to 1.8 min.", "r²SCAN+U relaxation, 2 runs (spin-polarised, 5 steps): 40 s (24 atoms, 128 k-points) and 71 s (48 atoms, 64 k-points) on 16 vCPUs.", "r²SCAN+U single point with band energies, 3 runs (12 atoms, 256 k-points, spin-polarised): from 33 s (bands at 10 k-points) to 53 s (bands at 40 k-points) on 4 vCPUs (Intel Xeon), summing to 2.2 min.", "The learned potential PET-MAD, first guess at the structure, which DFT may not use (12 atoms): 19 s on 4 vCPUs (Intel Xeon).", "r²SCAN single point, 3 runs (12 atoms): from 9 s (4×4×4 k-mesh, spin-polarised) to 15 s (256 k-points) on 4 vCPUs (Intel Xeon), summing to 33 s.", "r²SCAN relaxation, 2 runs (12 atoms): 6 s (45 k-points, 6 steps) and 9 s (4×4×4 k-mesh, 7 steps) on 4 vCPUs.", "r²SCAN single point with band energies, 3 runs (12 atoms, 256 k-points): from 7 s (bands at 10 k-points) to 17 s (bands at 61 k-points) on 4 vCPUs (AMD EPYC), summing to 32 s.", "The learned potential PET-OMat, relaxations of the shaken end members, with the choice of their supercell (96 atoms): 32 s on 4 vCPUs (AMD EPYC).", "icet and the learned potential PET-OMat, search for a special quasirandom structure, and its relaxation to start DFT from (96 atoms): 29 s on 4 vCPUs (AMD EPYC).", "r²SCAN+U relaxation (96 atoms, 3×3×3 k-mesh, spin-polarised, 5 steps): 10 min on 16 vCPUs (Intel Xeon).", "r²SCAN+U single point (96 atoms, 36 k-points, spin-polarised): 8.5 min on 16 vCPUs (Intel Xeon).", "r²SCAN+U single point with band energies, 3 runs (96 atoms, 36 k-points, spin-polarised): from 6.9 min (bands at 17 k-points) to 21 min (bands at 128 k-points) on 16 vCPUs (Intel Xeon), summing to 43 min.", "HSE06 single point with band energies (96 atoms, 8 k-points, bands at 2 k-points, spin-polarised): 8.6 min on 32 vCPUs (Intel Xeon).", "Together these used 24 vCPU-hours.", "Its runs, timed or not, include those on its pure end members."]}}